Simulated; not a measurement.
{"formula": "Sc2AuAl3", "space_group": "Pmm2", "property": "Bader charges", "method": {"name": "r²SCAN, with Bader's analysis of the density", "program": "our DFT code", "known_error": "In our tests on over 100 crystals, our DFT code's and VASP's mean charges of an element differed by 0.01 e in the median, and by about 0.3 e at most, in perchlorates, where our DFT code's match a calculation with all the electrons."}, "notes": ["Sites are numbered by element in the order of the structure's list, and are given only where an element's atoms differ by 0.05 e or more.", "A Bader charge is not an oxidation state: in a salt it's usually smaller, and in an alloy it also counts how the atoms share the space.", "Our own script averages the atoms' charges, and gives any maximum of the density on a bond between two like atoms of a non-metal or metalloid to those atoms.", "Electrons between the atoms, as in an electride, count as an atom's unless the density has a maximum there.", "The values leave out spin–orbit coupling."], "structure": {"cell": {"a": 3.23, "b": 4.445, "c": 7.694}, "sites": [["Sc", "1a", 0, 0, 0], ["Sc", "1b", 0, 0.5, 0.4937], ["Au", "1c", 0.5, 0, 0.664], ["Al", "1c", 0.5, 0, 0.3325], ["Al", "1d", 0.5, 0.5, 0.1624], ["Al", "1d", 0.5, 0.5, 0.8275]], "relaxed_in": "r²SCAN", "starting_structure": "a calculated one, made by putting other elements into a structure from the Materials Project or the Crystallography Open Database and relaxing it with the learned potential PET-OMat"}, "values": {"mean_charges_e": {"Sc": 1.46, "Au": -2.49, "Al": -0.15}, "charges_of_unlike_sites_e": {"Sc1": 1.43, "Sc2": 1.49, "Al1": -0.06, "Al2": -1.08, "Al3": 0.7}, "mean_basin_volumes_Å3": {"Sc": 11.9, "Au": 30.9, "Al": 18.6}}, "ground_state": {"method": "r²SCAN", "program": "our DFT code", "energy_above_hull_meV_per_atom": 43, "magnetic_order": "none"}, "notes_on_the_results": {"notes": ["The remaining notes are on the crystal's structure and ground state.", "Another structure of this formula, one from Alexandria in space group P6_3/mmc, lies 22 meV per atom below the crystal."]}, "run_times": {"this_property": ["Our DFT code, r²SCAN single point with Bader charges (6 atoms, 800 k-points): 27 s on 4 vCPUs (Intel Xeon)."]}}